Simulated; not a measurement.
{"formula": "BiZn2SbO6", "space_group": "R3", "property": "large polarons", "method": {"name": "r²SCAN, by Fröhlich's model and Feynman's solution of it, from the band masses, the Born charges and the vibrations at Γ", "program": "dft", "known_error": "In our tests on six simple semiconductors and halides, the electrons' coupling lay within 20% of the value that follows from measurements in five (listed by Devreese, arXiv:cond-mat/0004497) and was half of it in CuCl (whose measured phonon we took from memory), and holes, edges of d or f bands and compounds of Pb, Bi or Po weren't tested."}, "notes": ["Spin–orbit coupling is left out. Where an edge is made of the levels of Bi or Sb, other than s levels, it can change that carrier's mass severalfold, and the other values change with the mass.", "Masses are in electron masses, at the polar phonons' energy from each band edge, and α is the Fröhlich coupling. The model leaves out short-range forces, which can trap a carrier whatever its α.", "Here k is in the reciprocal vectors of the cell that is given.", "The remaining notes are on the crystal's structure and ground state.", "With spin–orbit coupling a gap in r²SCAN is usually too narrow, so it needn't be nearer the real one than the gap without."], "values": {"electron_frohlich_coupling": 2.0, "electron_polaron_binding_meV": 99, "electron_polaron_mass_m_e": 0.59, "hole_frohlich_coupling": 3.81, "hole_polaron_binding_meV": 195, "hole_polaron_mass_m_e": 3.8, "mean_longitudinal_polar_phonon_meV": 48}, "structure": {"cell": {"a": 5.329, "c": 16.085}, "sites": [["Bi", "3a", 0, 0, 0], ["Zn", "3a", 0, 0, 0.2034], ["Zn", "3a", 0, 0, 0.79], ["Sb", "3a", 0, 0, 0.5177], ["O", "9b", 0.0012, 0.6907, 0.5876], ["O", "9b", 0.0294, 0.3424, 0.1171]], "relaxed_in": "r²SCAN", "starting_structure": "a calculated one from the Alexandria database"}, "ground_state": {"method": "r²SCAN", "program": "dft", "energy_above_hull_meV_per_atom": 60, "magnetic_order": "none"}, "notes_on_the_results": {"notes": ["ε∞ is 4.59 and ε₀ is 27.7, and 1/ε∞ − 1/ε₀, as a mean over directions, is 0.175. The longitudinal polar modes that screen most lie between 16 and 84 meV. One mean stands for them only roughly.", "Electrons, at the zone-boundary point k = (0, 0, 1.5): the conductivity mass is 0.40, and α uses ⟨√m⟩² = 0.40. Summed over the polar modes, α is 2.00, and with a mean phonon of 48 meV the length √(ħ/2mω) is 14.0 Å. The polaron is bound by 99.0 meV, and its mass is 0.59.", "Holes, at the zone-boundary point k = (0, 0.5, 1): the conductivity mass is 1.4, and α uses ⟨√m⟩² = 1.5. Summed over the polar modes, α is 3.81, and with a mean phonon of 49 meV the length √(ħ/2mω) is 7.3 Å. The polaron is bound by 195 meV, and its mass is 3.8. With the band's anisotropy, the coupling is taken to add to the polaron's mass as α = 4.22 would in a round band. By direction and band, the masses run from about 0.98 to 3.6 or more, so one mass stands for them only roughly.", "The remaining notes are on the crystal's structure and ground state.", "Without spin–orbit coupling, a wide gap in r²SCAN of an oxide of Bi is typically within about 10% of the measured edge of absorption."]}, "run_times": {"this_property": ["r²SCAN DFPT Γ-point phonons, permittivity and Born charges with their ground state (10 atoms, 81 k-points, further k-points of its own for the field's response): 14 s on 16 vCPUs (AMD EPYC).", "r²SCAN DFPT Γ-point phonons with their ground state (10 atoms, 320 k-points): 25 s on 16 vCPUs (AMD EPYC).", "r²SCAN single point with band energies (10 atoms, 81 k-points, bands at 77 k-points): 25 s on 4 vCPUs (Intel Xeon).", "r²SCAN single point with band energies (10 atoms, 81 k-points, bands at 189 k-points): 9 s on 16 vCPUs (AMD EPYC).", "Together these used 14 vCPU-minutes."]}}